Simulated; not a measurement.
{"fragment": "AlCp", "formula": "AlC5H5", "covered_by": "Al*, 16 in the cell, or 10.9 a nm²", "abbreviations": {"Cp": "cyclopentadienyl, C5H5"}, "face": "θ-CuAl₂(001)", "about": "Part of a network of reactions for the thermal atomic layer deposition of CuAl2 on itself. The slab was cut from the crystal at rev-vdW-DF2's lattice (a = 6.044, c = 4.870 Å), and is 7.1 Å thick, with its lowest 55% of atoms held and Al outermost. In rev-vdW-DF2 it had the lowest surface energy of 29 endings of 9 low-index faces that aren't polar, each in its smallest cell, at chemical potentials midway between those of the film's equilibria with its two neighbouring solids. In rev-vdW-DF2's tests of this slab with Cl, CO and an adatom, a finer k-mesh than the energies' moved an energy of adsorption by up to 0.07 eV (5.8%), a wider cell (where the site was the same) by 0.02 eV (1.8%), and more held layers by 0.10 eV (8.0%), where the percentages are of those energies' mean size. The film is taken to be this form of the crystal, though it may grow in another, or be amorphous.", "method": "Plane-wave PAW DFT in our DFT code. rev-vdW-DF2 made the structures and vibrations, from starts that learned potentials proposed, and r²SCAN+rVV10, optB88-vdW and RPBE are single points on those structures. optB88-vdW is close kin to rev-vdW-DF2, so their agreement shows little. RPBE has no dispersion, so it binds large fragments too weakly, to the slab and to each other. A star marks what is adsorbed. Energies are electronic, with no zero-point energy unless they say so. PET-MAD ran with D3 dispersion. The slab is Al64Cu24, with its lowest 48 atoms held, in a cell of 1.46 nm² by 25 Å, with a dipole correction. Its k-mesh is 3×3 for structures and 3×3 for energies, which are extrapolated from a Gaussian smearing of 0.2 eV. Each energy had a search for lower electronic states. rev-vdW-DF2's also tested for a magnet, and the other methods have spin only where it found one. In a bond or a structure the slab's atoms are marked (s) and the layer's (l), and z is from the slab's highest atom under the layer alone. Atoms count as bonded within 1.22 times the sum of their covalent radii plus 0.1 Å, and hollows of different stacking aren't told apart. Wavenumbers are with the slab held still, so by the reduced mass the stretch of a bond to one of its atoms is too low, by up to about half where that atom is much the lighter. The layer is held still too, so the stretch of a heavy atom's bond to one of its light atoms can be several times too low. The layer serves as the surface. Its atoms stay near their places in the lowest arrangement found in which all touch the slab, and none of the slab's moves by over about 1.8 Å. Each energy is taken against that layer alone. Whatever the equation names is added to the whole layer. Whether such a layer would form, or last at a process's temperature, isn't tested here.", "the_layer_alone_in_rev-vdW-DF2": {"copies_by_their_bonds": {"Al to 4 Al and 1 Cu": 8, "Al to 2 Al": 4, "Al to 1 Al": 2, "Al to 3 Al": 2}, "contacts_of_bonding_length_between_copies": {"Al–Al": 25}}, "known_errors": ["Against 9 binding energies of H, O and small molecules on Ru, Rh and Ir, derived from measurements, the mean absolute error was 0.33 eV (29% of the mean size) in rev-vdW-DF2, 0.49 (43%) in r²SCAN+rVV10, 0.33 (29%) in optB88-vdW and 0.29 (25%) in RPBE. In rev-vdW-DF2, all of them were too strong. RPBE's error is mostly that of NH₃ and two alkanes, which it binds too weakly or not at all. In rev-vdW-DF2, 7 differences between them of over 0.2 eV (0.61 on average) were 25% off, and 100% had the right sign. So rev-vdW-DF2 missed our pass mark (0.2 eV and 25%, with differences under 50% off and 85% right in sign). Trends between faces are barely tested. No measured case had a halogen, a precursor or a large ligand, or was on Mo or a compound.", "In all 26 whole reactions that were checked against tabulated enthalpies (of metal halides, carbonyls and RuO₄), all four methods put the way from the gaseous precursor to the film too far uphill, by a mean 1.6 to 1.9 eV a molecule (47% to 57% of the mean size). Their spread doesn't show this error, and how it's shared among the steps is unknown.", "That check is of clean faces. Among spectators only two values were checked, water's binding among O on Ru and CO's barrier to burning among O on Rh (with 0.44 of a layer, against the measured 0.5), and the mean absolute error was 0.18 eV (20% of the mean size) in rev-vdW-DF2, 0.33 (37%) in r²SCAN+rVV10, 0.18 (21%) in optB88-vdW and 0.27 (30%) in RPBE. These are too few for a pass.", "A lower arrangement may exist. A fragment that is no step's reactant has seldom had such a start.", "Of 161 random states and tops on covered faces, a search twice as long from another seed found one lower by over 0.1 eV for 29 (18%), by 1.12 eV at most, and only a higher one for 25. It found one for 1 of the 2 that had none.", "In 14 random cases with no spin in the narrower cells, VASP's r²SCAN+rVV10 gave the saddles' heights over their two ends within 0.008 eV of this program's on average (1.0% of their mean size), and 0.04 eV at worst."], "search": "The learned potential PET-MAD relaxed 112 starts, and then 96 changes to the lowest. Another learned potential relaxed the lowest again, with more starts. DFT relaxed 5 of the proposed structures.", "reaction": "AlCp(g) → Al(Cp)*", "its_energy_eV": {"covered": {"rev-vdW-DF2": -1.71, "r²SCAN+rVV10": -2.18, "optB88-vdW": -1.6, "RPBE": -1.08, "range": "1.10 eV, 67% of their mean size (0.58 eV without RPBE)", "signs": "agree"}, "clean": {"rev-vdW-DF2": -1.29, "r²SCAN+rVV10": -1.55, "optB88-vdW": -1.28, "RPBE": -0.85}}, "rise_from_the_clean_face_eV": {"rev-vdW-DF2": -0.42, "r²SCAN+rVV10": -0.63, "optB88-vdW": -0.32, "RPBE": -0.23, "range": "0.40 eV, 100% of their mean size (0.31 eV without RPBE)", "signs": "agree"}, "in_rev-vdW-DF2": {"bonded": "Al to 6 Al; C to 1 Al", "bonded_on_the_clean_face": "Al to 3 Al", "bonds_to_the_slab_Å": {"Al1–Al(l)": [2.65, 2.69, 2.71, 2.74, 2.75], "Al1–Al(s)": [3.0], "C4–Al(l)": [2.23]}, "own_bonds_Å": {"C2–C4": 1.44, "C4–C6": 1.44, "Al1–C8": 2.4, "C6–C8": 1.42, "C2–C10": 1.39, "C8–C10": 1.43}, "bader_charge_e": -0.28, "bader_charges_e": {"Al1": 0.42, "C2": -0.06, "C4": -0.41, "C6": -0.16, "C8": -0.27, "C10": -0.05}, "work_function_eV": {"the_layer_alone": 4.33, "with_it": 3.96}, "wavenumbers_cm-1": "36 47 68 127 164 192 217 239 272 565 580 737 745 762 816 819 842 881 980 991 1041 1053 1102 1238 1319 1353 1395 1451 3086 3103 3119 3121 3136", "structure_Å": "Al1 0.00 0.00 2.64; C2 1.36 -2.12 5.22; H3 2.08 -2.93 5.35; C4 -0.06 -2.29 5.02; H5 -0.63 -3.17 5.33; C6 -0.62 -0.97 4.94; H7 -1.69 -0.73 4.91; C8 0.44 -0.04 5.00; H9 0.32 1.04 5.08; C10 1.66 -0.77 5.18; H11 2.65 -0.32 5.25; Al(s) -0.72 0.80 -0.16; Al(l) -0.12 -2.73 2.84; Al(l) 1.65 1.68 1.41; Al(l) -1.19 2.35 2.11; Al(l) 2.12 -1.61 1.93; Al(l) -1.98 -1.34 1.36"}, "notes": ["Al(Cp)* is bound differently on the clean face (Al to 3 Al), so the two faces' values are of unlike states."], "doubts": ["Some of these results are doubtful; see the notes after them."], "notes_on_the_results": {"doubts": ["Al(Cp)* moves distant atoms of the slab or the layer by up to 0.49 Å, so its energy may include a change of the face itself."]}, "run_times": ["a search for a fragment's layers with the learned potential PET-MAD (116 atoms): 3,541 s on 16 vCPUs (AMD EPYC).", "anneals by molecular dynamics, and relaxations with a learned potential, and not DFT (104 atoms): 121 s on one shared H100.", "relaxations with a learned potential, and not DFT, 2 runs (104 to 115 atoms): 1 to 29 s each on one shared H100.", "rev-vdW-DF2 relaxation of a slab in our DFT code, 10 runs (104 to 115 atoms): 73 to 988 s each on 16 vCPUs (AMD EPYC, Intel Xeon).", "rev-vdW-DF2 single point on a slab in our DFT code, with a search for lower electronic states, 4 runs (104 to 115 atoms): 37 to 941 s each on 16 vCPUs (AMD EPYC, Intel Xeon).", "a search for a fragment's poses with the learned potential PET-MAD (115 atoms): 865 s on 16 vCPUs (AMD EPYC).", "r²SCAN+rVV10 single point on a slab in our DFT code, with a search for lower electronic states, 2 runs (104 to 115 atoms): 173 to 179 s each on 16 vCPUs (AMD EPYC, Intel Xeon).", "optB88-vdW single point on a slab in our DFT code, with a search for lower electronic states, 2 runs (104 to 115 atoms): 57 to 128 s each on 16 vCPUs (AMD EPYC, Intel Xeon).", "RPBE single point on a slab in our DFT code, with a search for lower electronic states, 2 runs (104 to 115 atoms): 44 to 66 s each on 16 vCPUs (AMD EPYC, Intel Xeon).", "rev-vdW-DF2 force constants of an adsorbate by finite differences in our DFT code, 2 runs (115 atoms): 753 to 2,378 s each on 16 vCPUs (AMD EPYC, Intel Xeon)."]}